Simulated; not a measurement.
{"formula": "ScAuGe", "space_group": "P6_3mc", "property": "core-level shift in X-ray photoemission", "of": {"line": "Ge 3d", "reference": "germanium, in space group 227"}, "method": {"name": "r²SCAN without spin–orbit coupling, with a core electron lifted to the Fermi level on one atom in a supercell of 48 atoms, and the valence electrons relaxed (ΔSCF). Our own script subtracts the reference crystal's result", "program": "VASP 6.6.1, with our DFT code and pydefect 0.10.1 for a charged supercell's images", "known_error": "In our tests on 43 lines of metals it missed the measured shifts by 0.3 eV on average, and Pd's and Pt's in intermetallics were about 0.6 too high."}, "notes": ["The reference is counted from its valence band's top, so the shift is higher than it would be from its Fermi level, by up to its gap. The reference's hole is corrected for its periodic images, and that is subtracted with it.", "A positive shift is a higher binding energy than the reference's. The initial-state part is from the level's depth in the ground state, and the screening part is positive where the hole is screened less well than in the reference. Satellites, vibrations and surfaces are left out.", "The level's depth is from the crystal's own cell, and the screening part from two runs of the supercell with the same settings, with the hole and without. There the hole's atom is a species of its own, and the others may have softer PAW files.", "The reference was calculated at its measured structure."], "structure": {"cell": {"a": 4.324, "c": 6.914}, "sites": [["Sc", "2a", 0, 0, 0], ["Au", "2b", "1/3", "2/3", 0.1949], ["Ge", "2b", "1/3", "2/3", 0.7979]], "relaxed_in": "r²SCAN", "starting_structure": "a measured one from the Crystallography Open Database"}, "values": {"binding_energy_from_the_fermi_level_eV": 29.56, "binding_energy_shift_eV": 0.2, "initial_state_part_eV": 0.41, "screening_part_eV": -0.22, "counted_from": "the Fermi level", "reference_counted_from": "the valence band's top"}, "ground_state": {"method": "r²SCAN", "program": "our DFT code", "energy_above_hull_meV_per_atom": 0, "magnetic_order": "none"}, "run_times": {"this_property": ["Our DFT code, r²SCAN DFPT permittivity and Born charges with their ground state (2 atoms, 9×9×9 k-mesh, 9×9×9 k-mesh for the density and further k-points of its own for the field's response): 6 s on 4 vCPUs (AMD EPYC).", "pydefect, image-charge correction: 3 s on 4 vCPUs (AMD EPYC).", "Its runs, timed or not, include those on its reference."]}}